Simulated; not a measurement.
{"formula": "Lu2HgS4", "space_group": "Fd-3m", "property": "electric field gradients and quadrupole couplings", "method": {"name": "r²SCAN", "program": "dft", "known_error": "In our tests on 74 crystals, 83 quadrupole couplings of various elements lay typically 10% from the measured ones, and within 25% four times in five, though small ones can be far off."}, "notes": ["The gradients are for atoms at rest. Vzz is the tensor's principal value of largest size. A coupling is the size of eQVzz/h, for the isotope's tabulated quadrupole moment Q (Stone, IAEA, INDC(NDS)-0833, 2021).", "Spin–orbit coupling is left out, which can move the gradients at and beside Lu and Hg. In our tests it moved some heavy elements' by next to nothing, and Bi's in Bi₂Se₃ by over half."], "caution": "The crystal's structure or ground state is in some doubt; see the notes after the results.", "values": {"sites": {"Lu": {"Vzz_1e21_V_per_m2": -1.17, "asymmetry": 0.0, "isotope": "175Lu", "quadrupole_coupling_size_MHz": 98.8, "highest_NQR_line_MHz": 21.2}, "Hg": {"Vzz_1e21_V_per_m2": 0.0}, "S": {"Vzz_1e21_V_per_m2": 7.89, "asymmetry": 0.0, "Vzz_axis": "along ⟨111⟩ (towards a neighbouring Hg)", "isotope": "33S", "quadrupole_coupling_size_MHz": 13.2, "highest_NQR_line_MHz": 6.62}}}, "structure": {"origin_choice": 2, "cell": {"a": 11.082}, "sites": [["Lu", "16c", 0, 0, 0], ["Hg", "8b", 0.375, 0.375, 0.375], ["S", "32e", 0.2412, 0.2412, 0.2412]], "relaxed_in": "r²SCAN", "starting_structure": "a calculated one, made by putting other elements into a structure from the Materials Project or the Crystallography Open Database and relaxing it with the learned potential PET-OMat"}, "ground_state": {"method": "r²SCAN", "program": "dft", "energy_above_hull_meV_per_atom": 0, "magnetic_order": "none"}, "notes_on_the_results": {"notes": ["Among the atoms of S, Vzz lies along 4 different directions.", "By Löwdin's projections, S's p orbital along the axis of Vzz holds 1.56 electrons, and the two across it 1.65 each on average. These counts move charge from anions to cations, so they compare only between sites with like neighbours, and to about 0.03 electron. In our tests an imbalance of under 0.2 electron followed the gradient poorly.", "The remaining notes are on the crystal's structure and ground state.", "Learned potentials relaxed some other structures of this formula and put them higher, and DFT didn't calculate them, so one may still be lower.", "Without spin–orbit coupling, a narrow gap in r²SCAN of a compound of Sb, Te, Hg or Tl can be too wide as well as too narrow."]}, "run_times": {"this_property": ["r²SCAN single point with electric field gradients (14 atoms, 5×5×5 k-mesh): 12 s on 4 vCPUs (Intel Xeon).", "r²SCAN single point (14 atoms, 5×5×5 k-mesh): 15 s on 4 vCPUs (Intel Xeon).", "Together these used 1.8 vCPU-minutes."]}}